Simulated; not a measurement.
{"formula": "Ba6CeO8", "space_group": "Fm-3m", "property": "band gap", "method": {"name": "HSE06, without phonons or spin–orbit coupling, but for the values that name the coupling", "program": "dft", "known_error": "In our three tests on gaps that end in an empty f level, HSE06 without spin–orbit coupling lay 0 to 1.1 eV above the measured optical gap."}, "values": {"band_gap_eV": 4.15, "gap_type": "indirect", "valence_top_at": "Γ", "conduction_bottom_at": "X", "least_direct_gap_eV": 4.22, "least_direct_gap_at": "Γ", "band_gap_with_spin_orbit_eV": 4.06}, "structure": {"cell": {"a": 10.917}, "sites": [["Ba", "24d", 0, 0.25, 0.25], ["Ce", "4a", 0, 0, 0], ["O", "8c", 0.25, 0.25, 0.25], ["O", "24e", 0.2093, 0, 0]], "relaxed_in": "r²SCAN", "starting_structure": "a calculated one from the Alexandria database"}, "ground_state": {"method": "r²SCAN", "program": "dft", "energy_above_hull_meV_per_atom": 21, "band_gap_eV": 2.59, "magnetic_order": "none"}, "notes_on_the_results": {"notes": ["The gap with spin–orbit coupling is HSE06's, less the 0.09 eV that the coupling takes from the gap in r²SCAN on this structure."]}, "run_times": {"this_property": ["HSE06 single point with band energies (15 atoms, 3×3×3 k-mesh, bands at 3 k-points): 32 s on 16 vCPUs (AMD EPYC).", "r²SCAN+SOC single point with band energies (15 atoms, 3×3×3 k-mesh, with a search for the band edges over many further k-points): 9 s on 16 vCPUs (AMD EPYC).", "Together these used 11 vCPU-minutes.", "Of these, the runs added for a study of the band edges with spin–orbit coupling (methods run: r²SCAN+SOC) used 2.4 vCPU-minutes.", "A calculation may also rest on runs that weren't added for it."]}}